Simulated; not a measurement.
{"series": "Knocking S, kicked with any ligands of its own, off a monolayer of MoS₂, along the normal, after a modification (added O)", "what_changes": "the coverage, and with it the site", "about": "These values are gathered from the members' own records, and the series may have further members that aren't given here. A pair of members is compared in the methods that have both. The methods disagree on it if two put it in opposite orders, each by more than any stated margin, and it's otherwise too close to tell if one is within that margin. Signs are counted likewise. A percentage is null where the mean size is within the margin. Agreement between methods doesn't show that they're right.", "quantities": [{"quantity": "the least kick that takes it off, in eV"}, {"quantity": "the frozen removal energy, in eV", "methods_and_checks": ["In VASP, on few k-points. The energy to take the kicked atoms far away with every atom frozen, theirs and the slab's, as single points on the r²SCAN structure. The slab and the free atoms are each neutral, and each the lowest that a few starting spins led to. The other methods start from r²SCAN's electronic states, and only rVV10 has long-range dispersion. Nothing relaxes, so it's more than a desorption energy. It can't be measured."], "members": [{"member": "none: S from atom 33, with 3 bonds to Mo", "r²SCAN": 6.03, "r²SCAN+rVV10": 6.25, "PBEsol": 6.65, "RPBE": 5.38, "HSE06": 6.08}, {"member": "1 in the cell, or 0.7 per nm²: SO from atom 37, with 3 bonds to Mo", "note": "Its own record lists doubts.", "r²SCAN": 3.63, "r²SCAN+rVV10": 3.91, "PBEsol": 4.15, "RPBE": 2.88, "HSE06": 3.66}, {"member": "8 in the cell, or 5.7 per nm²: SO₂ from atom 33, with 3 bonds to Mo and O", "note": "Its own record lists doubts.", "r²SCAN": 5.23, "r²SCAN+rVV10": 5.41, "PBEsol": 5.39, "RPBE": 4.23, "HSE06": 5.46}, {"member": "12 in the cell, or 8.6 per nm²: SO from atom 39, with 2 bonds to O", "note": "Its own record lists doubts.", "r²SCAN": 4.57, "r²SCAN+rVV10": 4.83, "PBEsol": 4.7, "RPBE": 3.36, "HSE06": 5.03}, {"member": "16 in the cell, or 11.5 per nm²: SO₂ from atom 39, with 2 bonds to O", "note": "Its own record lists doubts.", "r²SCAN": 4.66, "r²SCAN+rVV10": 4.97, "PBEsol": 4.78, "RPBE": 3.22, "HSE06": 5.02}], "agreement": {"margin": 0.1, "all methods": {"on_each_member's_sign": {"agree": 5, "disagree": 0}, "on_each_pair's_order": {"agree": 9, "disagree": 1}}, "r²SCAN+rVV10 against r²SCAN": {"on_each_member's_sign": {"agree": 5, "disagree": 0}, "on_each_pair's_order": {"agree": 9, "disagree": 0, "too_close_to_tell": 1}, "mean_difference": 0.25, "mean_absolute_difference_as_percent_of_the_mean_size": 5.2, "mean_absolute_difference_in_changes_between_members_as_percent_of_their_mean_size": 5.9}, "PBEsol against r²SCAN": {"on_each_member's_sign": {"agree": 5, "disagree": 0}, "on_each_pair's_order": {"agree": 9, "disagree": 0, "too_close_to_tell": 1}, "mean_difference": 0.31, "mean_absolute_difference_as_percent_of_the_mean_size": 6.4, "mean_absolute_difference_in_changes_between_members_as_percent_of_their_mean_size": 25.5}, "RPBE against r²SCAN": {"on_each_member's_sign": {"agree": 5, "disagree": 0}, "on_each_pair's_order": {"agree": 9, "disagree": 0, "too_close_to_tell": 1}, "mean_difference": -1.01, "mean_absolute_difference_as_percent_of_the_mean_size": 20.9, "mean_absolute_difference_in_changes_between_members_as_percent_of_their_mean_size": 37.4}, "HSE06 against r²SCAN": {"on_each_member's_sign": {"agree": 5, "disagree": 0}, "on_each_pair's_order": {"agree": 9, "disagree": 0, "too_close_to_tell": 1}, "mean_difference": 0.226, "mean_absolute_difference_as_percent_of_the_mean_size": 4.7, "mean_absolute_difference_in_changes_between_members_as_percent_of_their_mean_size": 21.4}}}]}